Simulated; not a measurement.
{"fragment": "CHCHCH2O", "formula": "C3H4O", "face": "Co(0001)", "about": "Part of a network of reactions for the thermal atomic layer deposition of Co on itself. The slab was cut from the crystal at rev-vdW-DF2's lattice (a = 2.478, c = 4.003 Å), and is 6.0 Å thick, with its lowest 50% of atoms held. It's a magnet in rev-vdW-DF2, with up to 1.7 μB on an atom, and the learned potentials that proposed its structures take no spin. In rev-vdW-DF2's tests of this slab with Cl, CO and an adatom, a finer k-mesh than the energies' moved an energy of adsorption by up to 0.02 eV (1.2%), a wider cell (where the site was the same) by 0.01 eV (0.7%), and more held layers by 0.02 eV (0.9%), where the percentages are of those energies' mean size. r²SCAN+rVV10 makes the clean slab a stronger magnet than rev-vdW-DF2 does (1.80 μB an atom against 1.67), and can stand apart on it: counted from CH₄ and H₂, it puts a C atom 0.67 eV higher, against at most 0.13 on the pure metals without spin.", "method": "Plane-wave PAW DFT. rev-vdW-DF2 made the structures and vibrations, from starts that learned potentials proposed, and r²SCAN+rVV10, optB88-vdW and RPBE are single points on those structures. optB88-vdW is close kin to rev-vdW-DF2, so their agreement shows little, and RPBE has no dispersion, so it binds large fragments too weakly. A star marks what is adsorbed. Each fragment is alone in its cell on a clean face, where a film that grows is crowded and rough. Energies are electronic, with no zero-point energy unless they say so. The slab is Co64, with its lowest 32 atoms held, in a cell of 0.85 nm² by 22.5 Å, with a dipole correction. Its k-mesh is 2×2 shifted for structures and 3×3 shifted for energies, which are extrapolated from a Gaussian smearing of 0.2 eV. Each energy had a search for lower electronic states. rev-vdW-DF2's also tested for a magnet, and the other methods have spin only where it found one. Free molecules and solids were relaxed in rev-vdW-DF2 too, in cells and meshes of their own, and each method has one cutoff for them and the slab. Atoms count as bonded within 1.22 times the sum of their covalent radii plus 0.1 Å, and hollows of different stacking aren't told apart. Wavenumbers are with the slab held still, so by the reduced mass the stretch of a bond to one of its atoms is too low, by up to about half where that atom is much the lighter.", "search": "The learned potential PET-MAD relaxed 112 starts, which were made by docking it at random sites. It then tried 64 changes to the lowest. Another learned potential relaxed 144 more starts. DFT relaxed 5 of the proposed structures.", "known_errors": ["Against 9 binding energies of H, O and small molecules on Ru, Rh and Ir, derived from measurements, the mean absolute error was 0.33 eV (29% of the mean size) in rev-vdW-DF2, 0.49 (43%) in r²SCAN+rVV10, 0.33 (29%) in optB88-vdW and 0.29 (25%) in RPBE. In rev-vdW-DF2, all of them were too strong. RPBE's error is mostly that of NH₃ and two alkanes, which it binds too weakly or not at all. In rev-vdW-DF2, 7 differences between them of over 0.2 eV (0.61 on average) were 25% off, and 100% had the right sign. So rev-vdW-DF2 missed our pass mark (0.2 eV and 25%, with differences under 50% off and 85% right in sign). Trends between faces are barely tested. No measured case had a halogen, a precursor or a large ligand, or was on Mo or a compound.", "A random 75 early fragments were searched again, about three times as hard and from another seed. In rev-vdW-DF2 that found a state over 0.1 eV lower (3% of a mean formation energy) in 6 of them, by at most 0.8 eV. The larger ones among them had had about 50 to 65 starts on PET-MAD, where later ones have 112."], "first_starts_that_became_something_else_on_PET-MAD": {"CHCHCHO* + H*": 17, "CHCCH2O* + H*": 7, "CHCHCO* + 2 H*": 3, "CHCCHO* + 2 H*": 1, "others": 3}, "formation_energy_eV": {"reaction": "3 CH4(g) + H2O(g) → CHCHCH2O* + 5 H2(g)", "rev-vdW-DF2": 2.96, "r²SCAN+rVV10": 3.34, "optB88-vdW": 2.97, "RPBE": 4.68, "range": "1.72 eV, 49% of their mean size (0.38 eV without RPBE)", "signs": "agree"}, "in_rev-vdW-DF2": {"bonded": "C to 3 Co; H to 1 Co; C to 1 Co; O to 2 Co", "bonds_to_the_slab_Å": {"C1–Co(s)": [1.92, 1.98, 2.08], "H2–Co(s)": [1.81], "C3–Co(s)": [2.11], "O8–Co(s)": [1.93, 1.97]}, "own_bonds_Å": {"C1–H2": 1.16, "C1–C3": 1.43, "C3–H4": 1.1, "C3–C5": 1.51, "C5–H6": 1.1, "C5–H7": 1.1, "C5–O8": 1.45}, "bader_charge_e": -1.05, "bader_charges_e": {"C1": -0.45, "H2": 0.0, "C3": -0.11, "H4": 0.03, "C5": 0.47, "H6": 0.02, "H7": 0.03, "O8": -1.05}, "work_function_eV": {"clean": 5.21, "with_it": 4.55}, "d_band_centre_of_the_bonded_atoms_when_clean_eV": -1.39, "moment_of_the_cell_μB": {"clean": 106.89, "with_it": 105.64}, "largest_move_of_a_slab_atom_Å": 0.11, "wavenumbers_cm-1": "119 144 239 293 326 372 422 466 574 714 782 867 918 984 1186 1191 1213 1302 1347 1422 2345 2911 2966 2995", "poses_and_their_eV_above_it_on_the_structures_mesh": [["C to 3 Co; H to 1 Co; C to 1 Co; O to 2 Co", 0.0], ["C to 3 Co; C to 1 Co; O to 3 Co", 0.04], ["C to 3 Co; H to 1 Co; C to 1 Co; O to 3 Co", 0.06], ["C to 3 Co; H to 1 Co; C to 1 Co; O to 3 Co", 0.14]], "structure_Å": "C1 0.00 0.00 1.40; H2 -0.11 1.09 1.78; C3 1.03 -0.67 2.13; H4 1.67 -0.04 2.75; C5 1.01 -2.12 2.56; H6 1.83 -2.30 3.29; H7 0.05 -2.38 3.04; O8 1.20 -3.06 1.47; Co(s) -1.24 -0.61 0.07; Co(s) 1.34 -0.54 0.05; Co(s) 0.03 1.57 0.04; Co(s) -0.02 -2.78 0.00; Co(s) 2.54 -2.74 0.06"}, "run_times": ["a search for a fragment's poses with the learned potential PET-MAD (72 atoms): 394 s on 16 vCPUs (AMD EPYC).", "relaxations with a learned potential, and not DFT (72 atoms): 16 s on one shared H100.", "rev-vdW-DF2 relaxation of a slab, 6 runs (64 to 72 atoms): 82 to 420 s each on 16 vCPUs (AMD EPYC, Intel Xeon).", "rev-vdW-DF2 single point on a slab, with a search for lower electronic states, 4 runs (64 to 72 atoms): 138 to 294 s each on 16 vCPUs (Intel Xeon).", "r²SCAN+rVV10 single point on a slab, with a search for lower electronic states, 2 runs (64 to 72 atoms): 241 to 423 s each on 16 vCPUs (AMD EPYC, Intel Xeon).", "optB88-vdW single point on a slab, with a search for lower electronic states, 2 runs (64 to 72 atoms): 277 to 337 s each on 16 vCPUs (Intel Xeon).", "RPBE single point on a slab, with a search for lower electronic states, 2 runs (64 to 72 atoms): 124 to 405 s each on 16 vCPUs (AMD EPYC, Intel Xeon).", "rev-vdW-DF2 force constants of an adsorbate by finite differences in the DFT code, 2 runs (72 atoms): 522 to 1,495 s each on 16 vCPUs (AMD EPYC, Intel Xeon)."]}